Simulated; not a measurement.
{"property": "migration barrier, by several methods", "host": "CdTe", "host_structure": "zinc-blende", "defect": "interstitial H", "charge": 1, "unpaired_electrons": 0, "definition": "The highest point of the lowest path that was found on which the guest can travel without end in at least one direction, counted from the defect's lowest form (a form is a relaxed local minimum), at a fixed charge and spin. As for diffusion in equilibrium, the path needn't pass through that form, though a guest that starts there has to get out of it first. The guest may take a host atom's site while that atom stays beside it (within 3.3 Å for the lowest form, unless the path has a lower one, and about 4.7 Å on the way, or 0.3 Å more in the larger cell). It leaves out the energy to form the defect, and any trapping at others. That path is r²SCAN's, for travel in all three dimensions. A rough first look in r²SCAN tried the charges +1 and −1. This one was taken as the lowest of those over part of the gap. It needn't be the stable one at a given Fermi level.", "in_every_method": "The structures are r²SCAN's, in fixed supercells on the host's r²SCAN lattice, and the other methods' values are at those. A method shares the doubts of those that it builds on. There is no zero-point, thermal or spin–orbit term, and the two functionals have no added dispersion term. The values are for supercells with no spin polarisation, and a state with opposite moments on two parts of the defect can be lower. A charged cell has a uniform background, and no correction, which would nearly cancel in a barrier.", "check_against_measurements": "Only the two functionals were set against measurements of anything like this defect. The search can miss a lower form or path, which no later method would mend, and a measured barrier can include trapping or be along a harder direction.", "methods": [{"method": "r²SCAN", "program": "dft", "how": "Plane-wave PAW DFT, on the host's r²SCAN lattice, with the supercell fixed and all atoms free. Forms were relaxed from many starts and joined by climbing-image elastic bands, in r²SCAN at 420 eV, in 64 sites with 2×2×2 k-points. The search then went on from its low forms and hops in 128 sites with one mean-value k-point. In all it took 83 relaxations and 36 bands in r²SCAN. r²SCAN's barrier is from single points on the deciding structures, at 520 eV with 2×2×2 k-points. Those runs were made earlier, and aren't among the times below.", "known_error": "It missed 10 loosely measured barriers of interstitials, most in nitrides, by 0.43 eV on average (at worst 1.15 too low).", "barrier_eV": 0.55}, {"method": "HSE06", "program": "dft", "how": "r²SCAN's value, plus the change from r²SCAN to HSE06 in self-consistent single points, in 64 sites at 520 eV with 2×2×2 k-points.", "known_error": "With its own structures it did about as well as r²SCAN on those.", "barrier_eV": 0.63}, {"method": "RPA+ on r²SCAN's orbitals", "program": "dft", "how": "r²SCAN's value, plus the change from r²SCAN to exact exchange with random-phase correlation and a local short-range correction, evaluated once on r²SCAN's orbitals. That is for the whole cell of 64 sites at 500 eV, without the cores' correlation, at the one k-point (½, ½, 0).", "known_error": "It wasn't checked on this sort of defect, and was no nearer than r²SCAN to other guests' measured barriers. Another k-point moved its change by up to 0.24 eV in a test with a small gap, and by 0.03 or less in four others.", "barrier_eV": 0.69, "each_run_with_its_scf": ["65.4 minutes on 32 vCPUs, with 42 GiB", "63.3 minutes on 32 vCPUs, with 42 GiB"]}, {"method": "RPA+ on HSE06's orbitals", "program": "dft", "how": "HSE06's value, plus the change from HSE06 to exact exchange with random-phase correlation and a local short-range correction, evaluated once on HSE06's orbitals. That is for the whole cell of 64 sites at 500 eV, without the cores' correlation, at the one k-point (½, ½, 0).", "known_error": "It wasn't checked on this sort of defect, and was no nearer than r²SCAN to other guests' measured barriers. Other k-points moved its change by up to 0.05 eV in five hops in Si and Ge.", "barrier_eV": 0.69, "each_run_with_its_scf": ["94.0 minutes on 60 vCPUs, with 50 GiB", "84.6 minutes on 60 vCPUs, with 50 GiB"]}, {"method": "CCSD(T) embedded in RPA+", "program": "dft", "how": "The value in RPA+ on HSE06's orbitals, plus the change when coupled cluster with singles, doubles and perturbative triples replaces it for 54 electrons on and around 1 H, 2 Te and 1 Cd, in the same cell and at the same k-point. It keeps about 8 to 11 virtual natural orbitals for each occupied one, with an MP2 correction for more. The rest of the crystal stays in RPA+.", "known_error": "It wasn't checked on this sort of defect, and was no nearer than r²SCAN to other guests' measured barriers. A larger region or more virtual orbitals moved it by up to 0.03 eV in five simple closed-shell hops.", "barrier_eV": 0.71, "each_run_with_its_scf_and_rpa": ["276.4 minutes on 60 vCPUs, with 58 GiB", "182.3 minutes on 60 vCPUs, with 60 GiB"]}], "warnings_in_those_runs": {"correlation_precision": "With these settings, the correlated method runs partly below double precision."}, "structures": {"about": "r²SCAN's places in the smaller cell, in Å, of the atoms near the change, at the minimum and then at the saddle, where like atoms are paired by nearness. The saddle needn't lie beside the minimum, so the arrows needn't show a single hop, and an atom's periodic image may be nearer to the guest than the place that is shown. A star marks CCSD(T)'s region.", "unit_cell_ang": [[6.557, 0.0, 0.0], [0.0, 6.557, 0.0], [0.0, 0.0, 6.557]], "supercell_ang": [[0.0, 0.0, 13.115], [13.115, 0.0, 0.0], [0.0, 13.115, 0.0]], "atoms": ["H* 0.00 0.00 0.00 → -0.91 0.91 0.75", "Te* 0.97 -0.97 0.96 → 0.54 -0.55 0.73", "Te* -2.59 2.59 0.77 → -2.36 2.36 0.73", "Cd* -1.33 1.33 -1.34 → -0.91 0.91 -1.52"]}, "run_times": ["r²SCAN single point, in the DFT code, 2 runs (65 atoms): 53 to 56 s each on 16 vCPUs (AMD EPYC).", "HSE06 single point, in the DFT code, 2 runs (65 atoms): 338 to 386 s each on 16 vCPUs (AMD EPYC).", "RPA+ single point on r²SCAN's orbitals, in the DFT code, 2 runs (65 atoms): 3,798 to 3,927 s each on 32 vCPUs (AMD EPYC).", "RPA+ single point on HSE06's orbitals, in the DFT code, 2 runs (65 atoms): 5,078 to 5,645 s each on 60 vCPUs (Intel Xeon).", "CCSD(T) within RPA+ single point on HSE06's orbitals, in the DFT code, 2 runs (65 atoms): 10,942 to 16,582 s each on 60 vCPUs (Intel Xeon)."]}